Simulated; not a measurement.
{"formula": "AgFeCr2O8", "space_group": "P-3m1", "property": "refractive index and optical absorption", "method": {"name": "r²SCAN+U by independent particles, moved to HSE06's gap, without excitons, local fields, phonons or spin–orbit coupling", "program": "dft", "known_error": "We have no test on magnets, and in our tests on 54 other crystals with direct gaps over 1.2 eV, it missed the refractive index measured below the gap by 3% on average."}, "notes": ["In a magnet one shift for all transitions is crude, and those within an ion's own shell, which colour many such crystals, are missing.", "The onsets share the error of HSE06's gap. In our tests on 44 magnetic insulators of 3d metals, HSE06 missed the measured gap, mostly an edge of absorption, by 0.7 eV on average, and was usually too wide.", "The remaining notes are on the crystal's structure and ground state.", "In our tests on oxides, the gap in r²SCAN with a U missed measured ones by 0.5 eV on average, and was about as often too wide as too narrow.", "r²SCAN+U can choose the wrong magnetic order, or give one to a crystal that really has none."], "caution": "The crystal's structure or ground state is in some doubt; see the notes after the results.", "structure": {"cell": {"a": 5.475, "c": 6.312}, "sites": [["Ag", "1a", 0, 0, 0], ["Fe", "1b", 0, 0, 0.5], ["Cr", "2d", "1/3", "2/3", 0.2261], ["O", "2d", "1/3", "2/3", 0.9751], ["O", "6i", 0.1667, 0.8333, 0.3087]], "relaxed_in": "r²SCAN+U (U = 2.5 eV on Fe and 1 eV on Cr)", "starting_structure": "a calculated one from the Alexandria database"}, "values": {"refractive_index_at_long_wavelengths": 2.3, "electronic_permittivity": 5.31, "refractive_index_at_589_nm": 2.53, "refractive_index_at_589_nm_by_polarisation": {"across c": 2.57, "along c": 2.44}, "birefringence_at_long_wavelengths": 0.05, "birefringence_at_589_nm": 0.128, "abbe_number": null, "onset_of_direct_absorption_at_1_per_μm_eV": 2.36, "onset_above_band_gap_eV": 0.16, "onset_of_direct_absorption_at_10_per_μm_eV": 3.09, "direct_absorption_at_589_nm_per_μm": 0, "efficiency_of_an_ideal_solar_cell_0.5_μm_thick_by_direct_absorption_percent": 14.6}, "ground_state": {"method": "r²SCAN+U", "program": "dft", "energy_above_hull_meV_per_atom": 27, "magnetic_order": "ferromagnetic", "kind_of_order_is_decided_in_this_method": false}, "notes_on_the_results": {"notes": ["Every transition is moved up by 0.97 eV, which makes the least direct gap 2.20 eV, as in HSE06. That is also its band gap.", "The transition across r²SCAN+U's least direct gap, at Γ, is forbidden or nearly so: its Kane energy 2|p|²/m is under 0.01 eV. The first transition at that point whose mean Kane energy is 1 eV or more lies 0.99 eV higher.", "Some polarisation reaches 1 per μm at 2.34 eV, and at 2.44 eV all of them do, a spread of 0.09 eV. By axis, it is first reached at 2.34 eV across c and 2.44 eV along c.", "Up to 9 eV, the mean ε₂, smoothed, has peaks of 4.4 at 3.4 eV, 6.3 at 4.7 eV, 6.1 at 6.4 eV and 3.6 at 8.1 eV.", "The mean index rises by 0.2058 from 656 to 486 nm, for an Abbe number of 7.4, which doesn't count, since the crystal absorbs at or near those wavelengths.", "Sunlight (AM1.5G) offers 10.6 mA/cm² above the band gap of 2.20 eV, of which a film 500 nm thick on a mirror, with no reflection at its front, absorbs 8.4. With only the radiative loss of a perfect absorber with that gap, a film's efficiency would be 14.6%.", "The remaining notes are on the crystal's structure and ground state.", "The magnetic order is undecided, since the lowest states are too close to rank with confidence."]}, "run_times": {"this_property": ["HSE06 single point with band energies (12 atoms, 4×4×4 k-mesh, bands at 2 k-points, spin-polarised): 38 s on 16 vCPUs (AMD EPYC).", "r²SCAN+U single point with independent-particle optics, 2 runs (12 atoms, 288 k-points, spin-polarised): 72 s (1 k-point for the optics, 31 empty bands) and 11 min (51 empty bands) on 4 vCPUs (AMD EPYC).", "Together these used 60 vCPU-minutes."]}}